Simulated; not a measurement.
{"formula": "Zr4IrAg", "space_group": "P4/mmm", "property": "optical response and colour of a metal", "method": {"name": "r²SCAN", "program": "dft", "known_error": "In our tests on 21 metals, its reflectance near 633 nm missed the measured one by 4 percentage points in the median, but by 19 to 28 in copper, TiN and AuAl₂, and in an earlier test by 38 in VN."}, "notes": ["The spectrum is that of independent particles, without local fields or spin–orbit coupling. The free electrons' damping isn't calculated, but taken as 0.1 eV. The transitions between bands are smeared by 0.1 eV, and their lifetimes, which would smooth peaks and dips, are left out.", "A reflectance is a flat surface's at normal incidence, and the colour is that of its mirror reflection in daylight. They and ε are means over polarisations. The film is free-standing and has that mean ε, and the sunlight is AM1.5G. The sphere is far smaller than the wavelength, and a value for a range is a mean over photon energy.", "The lowest plasmon is taken as the first energy at which ε₁ rises through zero with an ε₂ under 2, or under 5 if that zero is sharp. The strongest peak of energy loss can lie far higher. Over 8 eV ε₁ often grazes zero, so the plasmon can be many eV wide, and another zero could have counted. Its energy hasn't been tested against measurement."], "structure": {"cell": {"a": 3.304, "c": 11.225}, "sites": [["Zr", "2g", 0, 0, 0.3291], ["Zr", "2h", 0.5, 0.5, 0.1452], ["Ir", "1a", 0, 0, 0], ["Ag", "1d", 0.5, 0.5, 0.5]], "relaxed_in": "r²SCAN", "starting_structure": "a guess, made by putting other elements into a known structure and scaling its cell"}, "values": {"unscreened_plasma_energy_of_free_electrons_eV": 3.51, "least_unscreened_plasma_energy_over_polarisations_eV": 2.3, "polarisation_of_plasmon_and_onset": "across c", "lowest_plasmon_eV": 12.75, "interband_onset_eV": null, "reflectance_percent": {"450 nm": 58, "550 nm": 58, "633 nm": 59, "650 nm": 59}, "permittivity_at_633_nm": {"ε1": -0.57, "ε2": 26}, "interband_ε2": {"0.5 eV": 64, "0.75 eV": 58, "1 eV": 45, "1.25 eV": 33, "1.5 eV": 31, "2 eV": 25, "3 eV": 13, "5 eV": 9.6}, "plasmonic_quality_−ε1/ε2_at_633_nm": 0.02, "colour_CIELAB": {"L*": 81, "a*": 1, "b*": 0, "C*": 1}, "sunlight_absorbed_by_an_opaque_piece_percent": 39, "daylight_through_a_10_nm_film_percent": 18, "width_of_hyperbolic_range_eV": 0.0, "absorption_of_a_small_sphere_in_water_um2_per_um3": {"400 to 700 nm": 14, "700 to 1350 nm": 4.5}, "mean_interband_ε2_from_800_to_2500_nm": 46}, "ground_state": {"method": "r²SCAN", "program": "dft", "energy_above_hull_meV_per_atom": 56, "magnetic_order": "none"}, "notes_on_the_results": {"notes": ["The free electrons' plasma energy is 3.51 eV (4.0 across c and 2.3 along c). The plasmon is given for light polarised across c, where the crystal conducts best. That polarisation's ε₁ first rises through zero at 1.23 eV, but with an ε₂ of 28 that is too damped to count as a plasmon. The lowest zero that is sharp, or has little loss, is the plasmon at 12.75 eV.", "Up to 8 eV, the mean ε₂ of the transitions between bands has a local peak of 12 at 4.4 eV. For light polarised across c, the ε₂ of the transitions between bands is already over 1 at 0.3 eV, the lowest energy that is looked at, so no onset is given. A clear window, in which it stays under 1 just above the plasmon, is looked for only where the plasmon lies under 5 eV.", "At 633 nm, by axis, ε is 2.5 + 28i across c and −6.8 + 21i along c. Depending on the polarisation, it reflects 58% across c and 61% along c, a contrast of 4 points by the unrounded values.", "The absorption of a small sphere of it in water has no strong, clear peak between 0.5 and 5 eV, but rises to 55 μm² per μm³ by 5 eV. The sphere's plasmon needs ε₁ near −3.5 and a small ε₂.", "From 3.44 eV to 4.53 eV, ε₁ is negative for one polarisation and positive for another, and that is the widest of several such stretches. But to count as hyperbolic it has to be larger in size than ε₂ in both, and no such range is 0.05 eV wide. Within that stretch it comes nearest at 3.62 eV, where ε is −3.0 + 10i across c and 2.4 + 8.0i along c."]}, "run_times": {"this_property": ["r²SCAN single point with independent-particle optics (6 atoms, 486 k-points, 105 bands, k·p interpolation between the k-points): 57 s on 4 vCPUs (AMD EPYC)."]}}